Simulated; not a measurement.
{"formula": "HfZrO4", "space_group": "I4_1md", "property": "lattice thermal conductivity", "of": {"temperature_K": 600}, "method": {"name": "the phonons' Boltzmann equation with three-phonon, four-phonon and isotope scattering, and wave-like tunnelling between branches, on forces from r²SCAN", "program": "The DFT code, phono3py 4.13 and FourPhonon 1.3, with our own scripts for the force constants", "known_error": "In our test of r²SCAN near 300 K on 7 crystals with such strongly damped phonons, it was typically a factor of 1.4 from the measured value, and mostly too low."}, "notes": ["Hf and Zr are ordered here on sites with like surroundings, over which a real sample may mix them at random. The conductivity is the ordered model's. Scattering by disorder is left out, so the disordered alloy's may be several times lower, above all where it mixes unlike masses.", "The conductivity is a mean over directions, for the perfect lattice as it is at 0 K, whether or not that survives to this temperature.", "The force constants were fitted to the forces in 118 randomly displaced supercells, with Born charges found by perturbation theory with r²SCAN.", "The strongest bonds set the cubic forces' share, which says little of a loosely held atom.", "The carriers' medians are weighted by the heat that each mode carries, and that of the free path needn't be the product of the other two. These medians follow whichever modes still carry the heat, so more scattering can raise them.", "Branches are counted from the lowest at each wavevector.", "The phonons' mesh has 686 wavevectors, and a listed mode's share of the heat is that of all its equivalent wavevectors together. The modes nearest Γ also stand for the longer waves that the mesh misses, so their shares, and those of the lowest frequencies, depend on the mesh.", "Tunnelling between branches is in the conductivity, and is left out of the shares of the heat and of the medians.", "The grains' walls are taken to scatter every phonon. The values by axis within one grain have the bulk crystal's tunnelling.", "An element's sites are numbered in the order in which the structure lists them.", "Wavevectors q are in the reciprocal axes of the conventional cell.", "The values leave out spin–orbit coupling.", "The remaining notes are on the crystal's structure and ground state.", "The gap in r²SCAN is typically 20 to 30% too narrow, by our tests."], "caution": "Some of these results are doubtful; see the notes after them.", "structure": {"cell": {"a": 6.863, "c": 6.478}, "sites": [["Hf", "4a", 0, 0, 0], ["Zr", "4a", 0, 0, 0.5], ["O", "8b", 0, 0.1942, 0.7518], ["O", "8b", 0, 0.195, 0.2479]], "relaxed_in": "r²SCAN", "starting_structure": "a calculated one from the Alexandria database"}, "values": {"conductivity_W_per_m_K": 7.1, "conductivity_by_axis_W_per_m_K": {"a": 6.3, "b": 6.3, "c": 8.8}, "isotopically_pure_conductivity_W_per_m_K": 7.2, "conductivity_in_100_nm_grains_W_per_m_K": 5.3, "conductivity_by_axis_within_one_100_nm_grain_W_per_m_K": {"a": 4.7, "b": 4.7, "c": 6.5}, "frequency_below_which_heat_is_carried_in_100_nm_grains_cm-1": {"50%": 105, "90%": 291}, "percent_of_heat_by_the_lowest_three_branches_in_100_nm_grains": 46, "lattice_thermal_diffusivity_mm2_per_s": 2.4, "isochoric_heat_capacity_MJ_per_m3_K": 3.03, "heat_carriers": {"median_free_path_nm": 18, "median_speed_km_per_s": 3.3, "median_lifetime_ps": 4.4, "percent_of_heat_capacity_that_carries_half_the_heat": 1.3}, "frequency_below_which_heat_is_carried_cm-1": {"50%": 74, "90%": 253}, "percent_of_heat_by_frequency_cm-1": {"0 to 50": 25, "50 to 100": 35, "100 to 150": 20, "150 to 200": 6, "200 to 250": 4, "250 to 300": 4, "300 to 350": 2, "over 350": 5}, "percent_of_heat_by_branch": {"1": 28, "2": 20, "3": 12, "4": 3, "5": 12, "6": 6, "7 to 36": 19}, "modes_that_carry_the_most_heat": [{"branch": 2, "at": "q = (1/7, 0, 0)", "equivalent_wavevectors": 4, "frequency_cm-1": 25, "speed_km_per_s": 3.5, "lifetime_ps": 100, "percent_of_heat": 5.4}, {"branch": 1, "at": "q = (1/7, 0, 1/7)", "equivalent_wavevectors": 8, "frequency_cm-1": 30, "speed_km_per_s": 3.0, "lifetime_ps": 53, "percent_of_heat": 3.8}, {"branch": 1, "at": "q = (1/7, 0, 0)", "equivalent_wavevectors": 4, "frequency_cm-1": 15, "speed_km_per_s": 2.1, "lifetime_ps": 170, "percent_of_heat": 3.5}, {"branch": 3, "at": "q = (0, 0, 1/7)", "equivalent_wavevectors": 2, "frequency_cm-1": 59, "speed_km_per_s": 7.9, "lifetime_ps": 20, "percent_of_heat": 3.0}, {"branch": 2, "at": "q = (1/7, 0, 1/7)", "equivalent_wavevectors": 8, "frequency_cm-1": 45, "speed_km_per_s": 4.1, "lifetime_ps": 18, "percent_of_heat": 2.4}, {"branch": 3, "at": "q = (1/7, 0, 0)", "equivalent_wavevectors": 4, "frequency_cm-1": 52, "speed_km_per_s": 7.0, "lifetime_ps": 11, "percent_of_heat": 2.4}, {"branch": 2, "at": "q = (0, 0, 1/7)", "equivalent_wavevectors": 2, "frequency_cm-1": 27, "speed_km_per_s": 3.4, "lifetime_ps": 79, "percent_of_heat": 2.2}, {"branch": 1, "at": "q = (0, 0, 1/7)", "equivalent_wavevectors": 2, "frequency_cm-1": 27, "speed_km_per_s": 3.4, "lifetime_ps": 79, "percent_of_heat": 2.2}], "heat_capacity_weighted_anharmonic_linewidth_percent_of_frequency": 4.1, "cubic_forces_at_classical_thermal_displacements_percent_of_harmonic": 19, "four_phonon_percent_of_heat_carrying_phonons_scattering": 12, "tunnelling_percent_of_conductivity": 10}, "ground_state": {"method": "r²SCAN", "program": "dft", "energy_above_hull_meV_per_atom": 52, "magnetic_order": "none"}, "notes_on_the_results": {"notes": ["The conductivity would be 12% higher without four-phonon scattering, and 2% higher in the relaxation-time approximation.", "Our own correction for the longest sound waves, which phono3py's mesh samples poorly, gives 12% of the conductivity.", "Tunnelling isn't calculated again for the mean values without four-phonon scattering, with one isotope of each element and in grains, but is held at 0.71 W/(m K).", "By the fitted force constants, the lowest optical mode at Γ is 72 cm⁻¹, moving the atoms mostly perpendicular to c, with 43% of its kinetic energy on Hf, 38% on Zr and 19% on O (10% on O1); and the lowest mode of the waves that double the cell, at the zone-boundary point q = (0, 0, 1), is 57 cm⁻¹, moving the atoms mostly perpendicular to c, with 63% of its kinetic energy on Hf and 31% on Zr.", "At 600 K its phonons are strongly damped. Heat then also shifts their frequencies, which is left out, and can change the value by a third or more.", "A separate calculation of its harmonic spectrum, by frozen waves, found no imaginary mode at its own wavevectors.", "The remaining notes are on the crystal's structure and ground state.", "Another structure of this formula, one from the Materials Project in space group I4_1md too but with its atoms arranged differently, lies 14 meV per atom below the crystal."]}, "run_times": {"this_property": ["Drawing of randomly displaced supercells: 2 s on 4 vCPUs (Intel Xeon).", "r²SCAN single point, 62 runs: from 18 s (36 atoms, 2×2×2 k-mesh) to 59 s (48 atoms, 2×2×2 k-mesh) on 4 vCPUs (AMD EPYC), summing to 34 min.", "r²SCAN single point, 60 runs: from 12 s (60 atoms, 6 k-points) to 24 s (60 atoms, 2×2×2 k-mesh) on 16 vCPUs (AMD EPYC), summing to 17 min.", "r²SCAN DFPT permittivity and Born charges with their ground state (12 atoms, 4×4×4 k-mesh, further k-points of its own for the field's response): 34 s on 4 vCPUs (AMD EPYC).", "phono3py and FourPhonon, phonon Boltzmann transport with three-phonon scattering and randomly sampled four-phonon processes, after a fit of force constants to given forces (12 atoms, 686 three-phonon q-points): 4.6 min on 16 vCPUs (AMD EPYC).", "Together these used 8.1 vCPU-hours."]}}